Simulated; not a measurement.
{"material": "amorphous Tb₀.₈La₀.₂O₁.₅ on GaN", "family": "amorphous insulators on GaN and silicon carbide", "design": {"channel": "GaN", "host": "Tb", "guest": "La", "share": 0.2, "nitrogen": 0}, "what": "one periodic stack of partly crystallised Tb₀.₈La₀.₂O₁.₅ and GaN(0001), with two interfaces", "formula": "Ga120La8Tb32H18N120O69", "method": "Quenched from the melt with the learned potential PET-MAD, and partly relaxed in r²SCAN (our DFT code) with the channel's inner planes held. The barriers use this stack's line-up, HSE06 edges for the channel, and dielectric-dependent PBE0 edges for the vibrating glass. The channel is two mirrored halves, whose backs are capped with hydrogen and face each other across a gap.", "check_against_measurements": {"summary": "Barriers for holes were compared with 18 photoemission values from three groups, mostly of simple oxides on GaN. A change of insulator within one group's values was 0.63 eV off, against 1.03 eV for predicting no change, but among the metal oxides alone it was hardly better than predicting no change. Barriers for electrons failed the same check (1.6 eV off, no better than no change), and oxynitrides, the interface's own dipole and the other properties are unchecked.", "properties": {"barrier for holes": {"bar": "missed, with an error in a change of 0.63 eV, where 0.5 was allowed and predicting no change gives 1.03", "least_change_taken_as_resolved": "0.65 eV"}}, "failed": {"barrier for electrons": "an error in a change of 1.63 eV, against a bar of 0.50 and 1.60 for predicting no change"}}, "known_limit": "Against 12 measured cases on GaN and SiC, ten of this method's conduction edges were within about 0.8 eV, as often high as low. MgO's was about 3 eV too low, and that of an oxide of Al and Ti 1.5 eV too high. So a change in the barrier for electrons between insulators was no better than predicting none. Where our DFT code holds a lanthanide's 4f shell in the core, it uses pslibrary's PAW files with an added f projector. That projector was set by agreement with VASP, so a repeat in VASP isn't wholly independent.", "caveats": ["The learned potential treated Tb as Y. DFT has Tb with its 4f shell in the core, so the edges leave out any 4f levels.", "By our own rule, a cell is partly crystallised if its cations' strongest Bragg peak is over half a perfect crystal's. Glassy ones have 0.15 to 0.4 of it, and some lie between.", "The hybrid's gaps of these glasses can miss those of real films by about 2 eV either way. Silica's is 9.9 eV against a measured 8.9 (Afanas'ev and Stesmans, 2000), and MgO's barriers on GaN are 2.3 eV for holes and 0.1 for electrons, against a measured 1.2 and 2.8 (Supardan and colleagues, 2019)."], "quench_ps": 13.8, "partly_crystallised": true, "strongest_bragg_peak_of_the_cations": 0.506, "barriers_ev": {"electrons": 1.352, "holes": 0.825}, "r2scan_gap_at_one_k_point_ev": 2.126, "largest_force_left_ev_angstrom": 0.141, "structure_from_learned_potential": {"lattice_angstrom": [[9.567, 5.524, 0.0], [-9.567, 5.524, 0.0], [0.0, 0.0, 47.095]], "sites_fractional": [["Ga", 0.0147, 0.5087, 0.5967], ["Ga", 0.1694, 0.8441, 0.5977], ["Ga", 0.9977, 0.9977, 0.5989], ["Ga", 0.1602, 0.3267, 0.5927], ["Ga", 0.3402, 0.68, 0.5949], ["Ga", 0.3392, 0.1695, 0.5871], ["Ga", 0.4956, 0.5008, 0.5985], ["Ga", 0.6758, 0.8347, 0.5931], ["Ga", 0.5073, 0.0049, 0.5987], ["Ga", 0.6743, 0.3382, 0.5977], ["Ga", 0.8292, 0.6627, 0.5976], ["Ga", 0.8291, 0.17, 0.5946], ["N", 0.1738, 0.6801, 0.5823], ["N", 0.3402, 0.0023, 0.5821], ["N", 0.1668, 0.1611, 0.5817], ["N", 0.3299, 0.5027, 0.583], ["N", 0.5088, 0.8414, 0.582], ["N", 0.5055, 0.3396, 0.5831], ["N", 0.6629, 0.659, 0.5818], ["N", 0.8409, 0.0071, 0.5816], ["N", 0.6625, 0.1701, 0.5817], ["N", 0.8414, 0.5026, 0.5832], ["N", 0.9975, 0.8328, 0.5838], ["N", 0.9989, 0.3366, 0.5811], ["Ga", 0.1671, 0.6682, 0.5409], ["Ga", 0.3344, 0.9973, 0.5401], ["Ga", 0.1641, 0.1648, 0.5396], ["Ga", 0.3338, 0.5012, 0.5411], ["Ga", 0.5013, 0.835, 0.5407], ["Ga", 0.5039, 0.3372, 0.5403], ["Ga", 0.6665, 0.665, 0.5408], ["Ga", 0.8351, 0.0015, 0.5406], ["Ga", 0.6653, 0.1668, 0.5408], ["Ga", 0.8349, 0.5006, 0.5416], ["Ga", 0.9993, 0.8331, 0.5418], ["Ga", 0.9988, 0.3341, 0.5402], ["N", 0.0, 0.5, 0.527], ["N", 0.1667, 0.8333, 0.527], ["N", 0.0, 0.0, 0.527], ["N", 0.1667, 0.3333, 0.527], ["N", 0.3333, 0.6667, 0.527], ["N", 0.3333, 0.1667, 0.527], ["N", 0.5, 0.5, 0.527], ["N", 0.6667, 0.8333, 0.527], ["N", 0.5, 0.0, 0.527], ["N", 0.6667, 0.3333, 0.527], ["N", 0.8333, 0.6667, 0.527], ["N", 0.8333, 0.1667, 0.527], ["Ga", 0.0, 0.5, 0.4855], ["Ga", 0.1667, 0.8333, 0.4855], ["Ga", 0.0, 0.0, 0.4855], ["Ga", 0.1667, 0.3333, 0.4855], ["Ga", 0.3333, 0.6667, 0.4855], ["Ga", 0.3333, 0.1667, 0.4855], ["Ga", 0.5, 0.5, 0.4855], ["Ga", 0.6667, 0.8333, 0.4855], ["Ga", 0.5, 0.0, 0.4855], ["Ga", 0.6667, 0.3333, 0.4855], ["Ga", 0.8333, 0.6667, 0.4855], ["Ga", 0.8333, 0.1667, 0.4855], ["N", 0.1667, 0.6667, 0.4719], ["N", 0.3333, 1.0, 0.4719], ["N", 0.1667, 0.1667, 0.4719], ["N", 0.3333, 0.5, 0.4719], ["N", 0.5, 0.8333, 0.4719], ["N", 0.5, 0.3333, 0.4719], ["N", 0.6667, 0.6667, 0.4719], ["N", 0.8333, 1.0, 0.4719], ["N", 0.6667, 0.1667, 0.4719], ["N", 0.8333, 0.5, 0.4719], ["N", 0.0, 0.8333, 0.4719], ["N", 1.0, 0.3333, 0.4719], ["Ga", 0.1667, 0.6667, 0.4303], ["Ga", 0.3333, 1.0, 0.4303], ["Ga", 0.1667, 0.1667, 0.4303], ["Ga", 0.3333, 0.5, 0.4303], ["Ga", 0.5, 0.8333, 0.4303], ["Ga", 0.5, 0.3333, 0.4303], ["Ga", 0.6667, 0.6667, 0.4303], ["Ga", 0.8333, 1.0, 0.4303], ["Ga", 0.6667, 0.1667, 0.4303], ["Ga", 0.8333, 0.5, 0.4303], ["Ga", 0.0, 0.8333, 0.4303], ["Ga", 1.0, 0.3333, 0.4303], ["N", 0.0, 0.5, 0.4167], ["N", 0.1667, 0.8333, 0.4167], ["N", 0.0, 0.0, 0.4167], ["N", 0.1667, 0.3333, 0.4167], ["N", 0.3333, 0.6667, 0.4167], ["N", 0.3333, 0.1667, 0.4167], ["N", 0.5, 0.5, 0.4167], ["N", 0.6667, 0.8333, 0.4167], ["N", 0.5, 0.0, 0.4167], ["N", 0.6667, 0.3333, 0.4167], ["N", 0.8333, 0.6667, 0.4167], ["N", 0.8333, 0.1667, 0.4167], ["Ga", 0.0, 0.5, 0.3752], ["Ga", 0.1667, 0.8333, 0.3752], ["Ga", 0.0, 0.0, 0.3752], ["Ga", 0.1667, 0.3333, 0.3752], ["Ga", 0.3333, 0.6667, 0.3752], ["Ga", 0.3333, 0.1667, 0.3752], ["Ga", 0.5, 0.5, 0.3752], ["Ga", 0.6667, 0.8333, 0.3752], ["Ga", 0.5, 0.0, 0.3752], ["Ga", 0.6667, 0.3333, 0.3752], ["Ga", 0.8333, 0.6667, 0.3752], ["Ga", 0.8333, 0.1667, 0.3752], ["N", 0.1667, 0.6667, 0.3616], ["N", 0.3333, 1.0, 0.3616], ["N", 0.1667, 0.1667, 0.3616], ["N", 0.3333, 0.5, 0.3616], ["N", 0.5, 0.8333, 0.3616], ["N", 0.5, 0.3333, 0.3616], ["N", 0.6667, 0.6667, 0.3616], ["N", 0.8333, 1.0, 0.3616], ["N", 0.6667, 0.1667, 0.3616], ["N", 0.8333, 0.5, 0.3616], ["N", 0.0, 0.8333, 0.3616], ["N", 1.0, 0.3333, 0.3616], ["H", 0.3333, 1.0, 0.3399], ["H", 0.1667, 0.1667, 0.3399], ["H", 0.3333, 0.5, 0.3399], ["H", 0.5, 0.8333, 0.3399], ["H", 0.6667, 0.6667, 0.3399], ["H", 0.6667, 0.1667, 0.3399], ["H", 0.8333, 0.5, 0.3399], ["H", 0.0, 0.8333, 0.3399], ["H", 1.0, 0.3333, 0.3399], ["Ga", 0.0003, 0.4929, 0.9972], ["Ga", 0.1656, 0.8297, 0.9995], ["Ga", 0.9997, 0.9981, 0.9989], ["Ga", 0.1725, 0.3336, 0.0006], ["Ga", 0.3306, 0.6657, 0.9976], ["Ga", 0.3311, 0.1645, 0.0105], ["Ga", 0.4984, 0.5031, 0.9998], ["Ga", 0.6664, 0.8331, 0.007], ["Ga", 0.4988, 0.0046, 0.9977], ["Ga", 0.6652, 0.3333, 0.9972], ["Ga", 0.8378, 0.6673, 0.9996], ["Ga", 0.8298, 0.1643, 0.0015], ["N", 0.1647, 0.6629, 0.0128], ["N", 0.3325, 0.9968, 0.0146], ["N", 0.163, 0.1629, 0.0152], ["N", 0.3342, 0.5035, 0.014], ["N", 0.4987, 0.8361, 0.0122], ["N", 0.4996, 0.3351, 0.0136], ["N", 0.6687, 0.6663, 0.014], ["N", 0.8347, 0.9981, 0.0146], ["N", 0.6632, 0.168, 0.0134], ["N", 0.8328, 0.4969, 0.0122], ["N", 0.0014, 0.8342, 0.0137], ["N", 0.0018, 0.3284, 0.0137], ["Ga", 0.1657, 0.665, 0.0542], ["Ga", 0.3331, 0.9965, 0.0562], ["Ga", 0.1635, 0.1663, 0.0566], ["Ga", 0.3333, 0.5009, 0.055], ["Ga", 0.4976, 0.8334, 0.0551], ["Ga", 0.5034, 0.3363, 0.0559], ["Ga", 0.6676, 0.6654, 0.0558], ["Ga", 0.8352, 0.0013, 0.0561], ["Ga", 0.6658, 0.1672, 0.0546], ["Ga", 0.8341, 0.4992, 0.054], ["Ga", 0.0004, 0.8336, 0.0548], ["Ga", 0.0005, 0.3338, 0.0548], ["N", 0.0, 0.5, 0.0687], ["N", 0.1667, 0.8333, 0.0687], ["N", 0.0, 0.0, 0.0687], ["N", 0.1667, 0.3333, 0.0687], ["N", 0.3333, 0.6667, 0.0687], ["N", 0.3333, 0.1667, 0.0687], ["N", 0.5, 0.5, 0.0687], ["N", 0.6667, 0.8333, 0.0687], ["N", 0.5, 0.0, 0.0687], ["N", 0.6667, 0.3333, 0.0687], ["N", 0.8333, 0.6667, 0.0687], ["N", 0.8333, 0.1667, 0.0687], ["Ga", 0.0, 0.5, 0.1103], ["Ga", 0.1667, 0.8333, 0.1103], ["Ga", 0.0, 0.0, 0.1103], ["Ga", 0.1667, 0.3333, 0.1103], ["Ga", 0.3333, 0.6667, 0.1103], ["Ga", 0.3333, 0.1667, 0.1103], ["Ga", 0.5, 0.5, 0.1103], ["Ga", 0.6667, 0.8333, 0.1103], ["Ga", 0.5, 0.0, 0.1103], ["Ga", 0.6667, 0.3333, 0.1103], ["Ga", 0.8333, 0.6667, 0.1103], ["Ga", 0.8333, 0.1667, 0.1103], ["N", 0.1667, 0.6667, 0.1239], ["N", 0.3333, 1.0, 0.1239], ["N", 0.1667, 0.1667, 0.1239], ["N", 0.3333, 0.5, 0.1239], ["N", 0.5, 0.8333, 0.1239], ["N", 0.5, 0.3333, 0.1239], ["N", 0.6667, 0.6667, 0.1239], ["N", 0.8333, 1.0, 0.1239], ["N", 0.6667, 0.1667, 0.1239], ["N", 0.8333, 0.5, 0.1239], ["N", 0.0, 0.8333, 0.1239], ["N", 1.0, 0.3333, 0.1239], ["Ga", 0.1667, 0.6667, 0.1654], ["Ga", 0.3333, 1.0, 0.1654], ["Ga", 0.1667, 0.1667, 0.1654], ["Ga", 0.3333, 0.5, 0.1654], ["Ga", 0.5, 0.8333, 0.1654], ["Ga", 0.5, 0.3333, 0.1654], ["Ga", 0.6667, 0.6667, 0.1654], ["Ga", 0.8333, 1.0, 0.1654], ["Ga", 0.6667, 0.1667, 0.1654], ["Ga", 0.8333, 0.5, 0.1654], ["Ga", 0.0, 0.8333, 0.1654], ["Ga", 1.0, 0.3333, 0.1654], ["N", 0.0, 0.5, 0.179], ["N", 0.1667, 0.8333, 0.179], ["N", 0.0, 0.0, 0.179], ["N", 0.1667, 0.3333, 0.179], ["N", 0.3333, 0.6667, 0.179], ["N", 0.3333, 0.1667, 0.179], ["N", 0.5, 0.5, 0.179], ["N", 0.6667, 0.8333, 0.179], ["N", 0.5, 0.0, 0.179], ["N", 0.6667, 0.3333, 0.179], ["N", 0.8333, 0.6667, 0.179], ["N", 0.8333, 0.1667, 0.179], ["Ga", 0.0, 0.5, 0.2206], ["Ga", 0.1667, 0.8333, 0.2206], ["Ga", 0.0, 0.0, 0.2206], ["Ga", 0.1667, 0.3333, 0.2206], ["Ga", 0.3333, 0.6667, 0.2206], ["Ga", 0.3333, 0.1667, 0.2206], ["Ga", 0.5, 0.5, 0.2206], ["Ga", 0.6667, 0.8333, 0.2206], ["Ga", 0.5, 0.0, 0.2206], ["Ga", 0.6667, 0.3333, 0.2206], ["Ga", 0.8333, 0.6667, 0.2206], ["Ga", 0.8333, 0.1667, 0.2206], ["N", 0.1667, 0.6667, 0.2342], ["N", 0.3333, 1.0, 0.2342], ["N", 0.1667, 0.1667, 0.2342], ["N", 0.3333, 0.5, 0.2342], ["N", 0.5, 0.8333, 0.2342], ["N", 0.5, 0.3333, 0.2342], ["N", 0.6667, 0.6667, 0.2342], ["N", 0.8333, 1.0, 0.2342], ["N", 0.6667, 0.1667, 0.2342], ["N", 0.8333, 0.5, 0.2342], ["N", 0.0, 0.8333, 0.2342], ["N", 1.0, 0.3333, 0.2342], ["H", 0.3333, 1.0, 0.2558], ["H", 0.1667, 0.1667, 0.2558], ["H", 0.3333, 0.5, 0.2558], ["H", 0.5, 0.8333, 0.2558], ["H", 0.6667, 0.6667, 0.2558], ["H", 0.6667, 0.1667, 0.2558], ["H", 0.8333, 0.5, 0.2558], ["H", 0.0, 0.8333, 0.2558], ["H", 1.0, 0.3333, 0.2558], ["O", 0.9875, 0.7065, 0.6828], ["Tb", 0.9006, 0.3892, 0.8243], ["O", 0.5163, 0.1654, 0.8994], ["Tb", 0.9532, 0.1642, 0.6584], ["O", 0.2392, 0.9816, 0.7022], ["Tb", 0.8829, 0.5007, 0.6595], ["O", 0.3692, 0.2314, 0.8477], ["O", 0.6408, 0.8182, 0.7549], ["O", 0.8073, 0.1313, 0.9638], ["O", 0.6338, 0.3243, 0.9583], ["O", 0.7311, 0.4516, 0.6983], ["O", 0.5042, 0.1993, 0.7532], ["Tb", 0.4325, 0.3475, 0.7527], ["O", 0.0253, 0.0841, 0.8748], ["O", 0.6873, 0.353, 0.6368], ["O", 0.7532, 0.4563, 0.8391], ["Tb", 0.6597, 0.5271, 0.8065], ["Tb", 0.5534, 0.4498, 0.6755], ["O", 0.0129, 0.4855, 0.8675], ["O", 0.3631, 0.6532, 0.8976], ["O", 0.5066, 0.5146, 0.9617], ["Tb", 0.7525, 0.9952, 0.7228], ["O", 0.9592, 0.1695, 0.7332], ["O", 0.3704, 0.6168, 0.8363], ["O", 0.7213, 0.7406, 0.8073], ["Tb", 0.0026, 0.2664, 0.8723], ["O", 0.2025, 0.4945, 0.7533], ["O", 0.1374, 0.1843, 0.6865], ["La", 0.2043, 0.0106, 0.8655], ["O", 0.2163, 0.0221, 0.9143], ["O", 0.8877, 0.8721, 0.7217], ["O", 0.608, 0.6883, 0.684], ["O", 0.0089, 0.7662, 0.7611], ["Tb", 0.8803, 0.6462, 0.7234], ["La", 0.0538, 0.258, 0.7792], ["Tb", 0.2632, 0.4886, 0.6495], ["O", 0.1033, 0.3244, 0.8286], ["O", 0.4614, 0.3985, 0.9104], ["Tb", 0.4206, 0.9972, 0.7304], ["O", 0.4477, 0.4758, 0.7916], ["La", 0.2224, 0.7739, 0.6701], ["Tb", 0.0006, 0.1975, 0.9403], ["O", 0.8586, 0.3129, 0.7806], ["O", 0.0003, 0.4571, 0.96], ["O", 0.0566, 0.7101, 0.9036], ["O", 0.3605, 0.7003, 0.6346], ["Tb", 0.6441, 0.1797, 0.6656], ["O", 0.8479, 0.6821, 0.961], ["Tb", 0.025, 0.8483, 0.9353], ["Tb", 0.8532, 0.8324, 0.7698], ["Tb", 0.6703, 0.1559, 0.9324], ["O", 0.0678, 0.5376, 0.6352], ["O", 0.1775, 0.8419, 0.9613], ["Tb", 0.5494, 0.6928, 0.8739], ["O", 0.2299, 0.5571, 0.6902], ["O", 0.2012, 0.9042, 0.6353], ["O", 0.4771, 0.0224, 0.9595], ["La", 0.3459, 0.8327, 0.925], ["O", 0.9362, 0.0206, 0.793], ["O", 0.095, 0.6028, 0.813], ["O", 0.2039, 0.3157, 0.9629], ["O", 0.1343, 0.2922, 0.6308], ["Tb", 0.5781, 0.0269, 0.8661], ["O", 0.8649, 0.2383, 0.9101], ["O", 0.4311, 0.4428, 0.7134], ["O", 0.7397, 0.6966, 0.8964], ["O", 0.4478, 0.4697, 0.6367], ["Tb", 0.733, 0.3231, 0.7442], ["O", 0.442, 0.8494, 0.6978], ["Tb", 0.0581, 0.3954, 0.7155], ["O", 0.2139, 0.1971, 0.7591], ["O", 0.5812, 0.9519, 0.9067], ["Tb", 0.2442, 0.0967, 0.6612], ["La", 0.8662, 0.9546, 0.8389], ["O", 0.3402, 0.6708, 0.9589], ["Tb", 0.3314, 0.4979, 0.9326], ["O", 0.8172, 0.642, 0.6365], ["La", 0.5099, 0.7503, 0.7979], ["Tb", 0.3319, 0.3989, 0.8311], ["Tb", 0.2159, 0.6601, 0.8533], ["Tb", 0.9779, 0.4772, 0.9156], ["O", 0.648, 0.122, 0.7179], ["O", 0.6158, 0.869, 0.8438], ["O", 0.7986, 0.1783, 0.8481], ["Tb", 0.103, 0.0627, 0.7239], ["O", 0.9681, 0.5131, 0.7342], ["O", 0.3401, 0.889, 0.8626], ["O", 0.4596, 0.2176, 0.6718], ["O", 0.7693, 0.4556, 0.9031], ["Tb", 0.8815, 0.6395, 0.8715], ["La", 0.385, 0.1969, 0.9381], ["Tb", 0.1302, 0.6523, 0.7684], ["O", 0.7014, 0.5059, 0.7612], ["O", 0.7061, 0.8253, 0.6304], ["Tb", 0.5626, 0.8391, 0.6579], ["O", 0.7717, 0.9849, 0.6786], ["O", 0.9008, 0.319, 0.6813], ["Tb", 0.6783, 0.5388, 0.9336], ["O", 0.5101, 0.9979, 0.6383], ["O", 0.3585, 0.8135, 0.7609], ["O", 0.7995, 0.1693, 0.6323], ["O", 0.0031, 0.9991, 0.6387], ["La", 0.4278, 0.6496, 0.7228], ["O", 0.9861, 0.8327, 0.848], ["Tb", 0.8373, 0.8105, 0.6637], ["O", 0.5454, 0.5205, 0.8503], ["O", 0.007, 0.0126, 0.9601], ["O", 0.133, 0.3757, 0.9106], ["Tb", 0.5631, 0.3525, 0.8734]]}, "structure_after_r2scan": {"lattice_angstrom": [[9.567, 5.524, 0.0], [-9.567, 5.524, 0.0], [0.0, 0.0, 47.095]], "sites_fractional": [["Ga", 0.0118, 0.5093, 0.5967], ["Ga", 0.1688, 0.8409, 0.5971], ["Ga", 0.9982, 0.9983, 0.5983], ["Ga", 0.1628, 0.3334, 0.5938], ["Ga", 0.3368, 0.6671, 0.5973], ["Ga", 0.3381, 0.1685, 0.5874], ["Ga", 0.4955, 0.4968, 0.5975], ["Ga", 0.6754, 0.8338, 0.5931], ["Ga", 0.5053, 0.9986, 0.5983], ["Ga", 0.6716, 0.334, 0.5981], ["Ga", 0.8274, 0.6595, 0.597], ["Ga", 0.8297, 0.1711, 0.5937], ["N", 0.1765, 0.6779, 0.5826], ["N", 0.3393, 0.0012, 0.582], ["N", 0.167, 0.1647, 0.5823], ["N", 0.3323, 0.5, 0.5821], ["N", 0.5038, 0.8329, 0.5828], ["N", 0.5057, 0.3366, 0.5825], ["N", 0.6625, 0.6584, 0.5816], ["N", 0.8405, 0.007, 0.5814], ["N", 0.66, 0.1663, 0.5815], ["N", 0.8378, 0.4988, 0.5829], ["N", 0.9968, 0.8316, 0.5836], ["N", 0.9998, 0.3387, 0.581], ["Ga", 0.1683, 0.668, 0.5413], ["Ga", 0.3345, 0.9975, 0.5403], ["Ga", 0.1641, 0.1658, 0.5401], ["Ga", 0.334, 0.5012, 0.541], ["Ga", 0.5, 0.8332, 0.5413], ["Ga", 0.504, 0.3368, 0.5404], ["Ga", 0.6663, 0.6649, 0.5408], ["Ga", 0.8349, 0.0014, 0.5405], ["Ga", 0.6648, 0.1665, 0.5409], ["Ga", 0.8344, 0.4998, 0.5416], ["Ga", 0.999, 0.8327, 0.5418], ["Ga", 0.9993, 0.3347, 0.5404], ["N", 0.0, 0.5, 0.527], ["N", 0.1667, 0.8333, 0.527], ["N", 0.0, 0.0, 0.527], ["N", 0.1667, 0.3333, 0.527], ["N", 0.3333, 0.6667, 0.527], ["N", 0.3333, 0.1667, 0.527], ["N", 0.5, 0.5, 0.527], ["N", 0.6667, 0.8333, 0.527], ["N", 0.5, 0.0, 0.527], ["N", 0.6667, 0.3333, 0.527], ["N", 0.8333, 0.6667, 0.527], ["N", 0.8333, 0.1667, 0.527], ["Ga", 0.0, 0.5, 0.4855], ["Ga", 0.1667, 0.8333, 0.4855], ["Ga", 0.0, 0.0, 0.4855], ["Ga", 0.1667, 0.3333, 0.4855], ["Ga", 0.3333, 0.6667, 0.4855], ["Ga", 0.3333, 0.1667, 0.4855], ["Ga", 0.5, 0.5, 0.4855], ["Ga", 0.6667, 0.8333, 0.4855], ["Ga", 0.5, 0.0, 0.4855], ["Ga", 0.6667, 0.3333, 0.4855], ["Ga", 0.8333, 0.6667, 0.4855], ["Ga", 0.8333, 0.1667, 0.4855], ["N", 0.1667, 0.6667, 0.4719], ["N", 0.3333, 1.0, 0.4719], ["N", 0.1667, 0.1667, 0.4719], ["N", 0.3333, 0.5, 0.4719], ["N", 0.5, 0.8333, 0.4719], ["N", 0.5, 0.3333, 0.4719], ["N", 0.6667, 0.6667, 0.4719], ["N", 0.8333, 1.0, 0.4719], ["N", 0.6667, 0.1667, 0.4719], ["N", 0.8333, 0.5, 0.4719], ["N", 0.0, 0.8333, 0.4719], ["N", 1.0, 0.3333, 0.4719], ["Ga", 0.1667, 0.6667, 0.4303], ["Ga", 0.3333, 1.0, 0.4303], ["Ga", 0.1667, 0.1667, 0.4303], ["Ga", 0.3333, 0.5, 0.4303], ["Ga", 0.5, 0.8333, 0.4303], ["Ga", 0.5, 0.3333, 0.4303], ["Ga", 0.6667, 0.6667, 0.4303], ["Ga", 0.8333, 1.0, 0.4303], ["Ga", 0.6667, 0.1667, 0.4303], ["Ga", 0.8333, 0.5, 0.4303], ["Ga", 0.0, 0.8333, 0.4303], ["Ga", 1.0, 0.3333, 0.4303], ["N", 0.0, 0.5, 0.4167], ["N", 0.1667, 0.8333, 0.4167], ["N", 0.0, 0.0, 0.4167], ["N", 0.1667, 0.3333, 0.4167], ["N", 0.3333, 0.6667, 0.4167], ["N", 0.3333, 0.1667, 0.4167], ["N", 0.5, 0.5, 0.4167], ["N", 0.6667, 0.8333, 0.4167], ["N", 0.5, 0.0, 0.4167], ["N", 0.6667, 0.3333, 0.4167], ["N", 0.8333, 0.6667, 0.4167], ["N", 0.8333, 0.1667, 0.4167], ["Ga", 0.0, 0.5, 0.3752], ["Ga", 0.1667, 0.8333, 0.3752], ["Ga", 0.0, 0.0, 0.3752], ["Ga", 0.1667, 0.3333, 0.3752], ["Ga", 0.3333, 0.6667, 0.3752], ["Ga", 0.3333, 0.1667, 0.3752], ["Ga", 0.5, 0.5, 0.3752], ["Ga", 0.6667, 0.8333, 0.3752], ["Ga", 0.5, 0.0, 0.3752], ["Ga", 0.6667, 0.3333, 0.3752], ["Ga", 0.8333, 0.6667, 0.3752], ["Ga", 0.8333, 0.1667, 0.3752], ["N", 0.1667, 0.6667, 0.3616], ["N", 0.3333, 1.0, 0.3616], ["N", 0.1667, 0.1667, 0.3616], ["N", 0.3333, 0.5, 0.3616], ["N", 0.5, 0.8333, 0.3616], ["N", 0.5, 0.3333, 0.3616], ["N", 0.6667, 0.6667, 0.3616], ["N", 0.8333, 1.0, 0.3616], ["N", 0.6667, 0.1667, 0.3616], ["N", 0.8333, 0.5, 0.3616], ["N", 0.0, 0.8333, 0.3616], ["N", 1.0, 0.3333, 0.3616], ["H", 0.3333, 1.0, 0.3399], ["H", 0.1667, 0.1667, 0.3399], ["H", 0.3333, 0.5, 0.3399], ["H", 0.5, 0.8333, 0.3399], ["H", 0.6667, 0.6667, 0.3399], ["H", 0.6667, 0.1667, 0.3399], ["H", 0.8333, 0.5, 0.3399], ["H", 0.0, 0.8333, 0.3399], ["H", 1.0, 0.3333, 0.3399], ["Ga", 0.9984, 0.4956, 0.9981], ["Ga", 0.1636, 0.8287, 0.9995], ["Ga", 0.9986, 0.997, 0.9988], ["Ga", 0.1683, 0.3306, 0.9985], ["Ga", 0.3292, 0.6657, 0.998], ["Ga", 0.3297, 0.1636, 0.0101], ["Ga", 0.496, 0.5012, 0.9994], ["Ga", 0.6657, 0.8344, 0.0064], ["Ga", 0.497, 0.0057, 0.9981], ["Ga", 0.6654, 0.3356, 0.9971], ["Ga", 0.8366, 0.6687, 0.9992], ["Ga", 0.832, 0.1652, 0.9999], ["N", 0.1646, 0.6637, 0.0134], ["N", 0.3302, 0.996, 0.0148], ["N", 0.1622, 0.1633, 0.0147], ["N", 0.331, 0.5008, 0.0133], ["N", 0.498, 0.8368, 0.0123], ["N", 0.4986, 0.3342, 0.0136], ["N", 0.6659, 0.6662, 0.0135], ["N", 0.8342, 0.9988, 0.0143], ["N", 0.6651, 0.1694, 0.0127], ["N", 0.8307, 0.4989, 0.0127], ["N", 0.0002, 0.8337, 0.0139], ["N", 0.0013, 0.3292, 0.0132], ["Ga", 0.1658, 0.6654, 0.0544], ["Ga", 0.3327, 0.9965, 0.0562], ["Ga", 0.1632, 0.1666, 0.0561], ["Ga", 0.3323, 0.5001, 0.0544], ["Ga", 0.4976, 0.8335, 0.0549], ["Ga", 0.5032, 0.3362, 0.0557], ["Ga", 0.6673, 0.6655, 0.0554], ["Ga", 0.8351, 0.0015, 0.0557], ["Ga", 0.6666, 0.1677, 0.0542], ["Ga", 0.8335, 0.4997, 0.0541], ["Ga", 0.0002, 0.8334, 0.0548], ["Ga", 0.0006, 0.3336, 0.0543], ["N", 0.0, 0.5, 0.0687], ["N", 0.1667, 0.8333, 0.0687], ["N", 0.0, 0.0, 0.0687], ["N", 0.1667, 0.3333, 0.0687], ["N", 0.3333, 0.6667, 0.0687], ["N", 0.3333, 0.1667, 0.0687], ["N", 0.5, 0.5, 0.0687], ["N", 0.6667, 0.8333, 0.0687], ["N", 0.5, 0.0, 0.0687], ["N", 0.6667, 0.3333, 0.0687], ["N", 0.8333, 0.6667, 0.0687], ["N", 0.8333, 0.1667, 0.0687], ["Ga", 0.0, 0.5, 0.1103], ["Ga", 0.1667, 0.8333, 0.1103], ["Ga", 0.0, 0.0, 0.1103], ["Ga", 0.1667, 0.3333, 0.1103], ["Ga", 0.3333, 0.6667, 0.1103], ["Ga", 0.3333, 0.1667, 0.1103], ["Ga", 0.5, 0.5, 0.1103], ["Ga", 0.6667, 0.8333, 0.1103], ["Ga", 0.5, 0.0, 0.1103], ["Ga", 0.6667, 0.3333, 0.1103], ["Ga", 0.8333, 0.6667, 0.1103], ["Ga", 0.8333, 0.1667, 0.1103], ["N", 0.1667, 0.6667, 0.1239], ["N", 0.3333, 1.0, 0.1239], ["N", 0.1667, 0.1667, 0.1239], ["N", 0.3333, 0.5, 0.1239], ["N", 0.5, 0.8333, 0.1239], ["N", 0.5, 0.3333, 0.1239], ["N", 0.6667, 0.6667, 0.1239], ["N", 0.8333, 1.0, 0.1239], ["N", 0.6667, 0.1667, 0.1239], ["N", 0.8333, 0.5, 0.1239], ["N", 0.0, 0.8333, 0.1239], ["N", 1.0, 0.3333, 0.1239], ["Ga", 0.1667, 0.6667, 0.1654], ["Ga", 0.3333, 1.0, 0.1654], ["Ga", 0.1667, 0.1667, 0.1654], ["Ga", 0.3333, 0.5, 0.1654], ["Ga", 0.5, 0.8333, 0.1654], ["Ga", 0.5, 0.3333, 0.1654], ["Ga", 0.6667, 0.6667, 0.1654], ["Ga", 0.8333, 1.0, 0.1654], ["Ga", 0.6667, 0.1667, 0.1654], ["Ga", 0.8333, 0.5, 0.1654], ["Ga", 0.0, 0.8333, 0.1654], ["Ga", 1.0, 0.3333, 0.1654], ["N", 0.0, 0.5, 0.179], ["N", 0.1667, 0.8333, 0.179], ["N", 0.0, 0.0, 0.179], ["N", 0.1667, 0.3333, 0.179], ["N", 0.3333, 0.6667, 0.179], ["N", 0.3333, 0.1667, 0.179], ["N", 0.5, 0.5, 0.179], ["N", 0.6667, 0.8333, 0.179], ["N", 0.5, 0.0, 0.179], ["N", 0.6667, 0.3333, 0.179], ["N", 0.8333, 0.6667, 0.179], ["N", 0.8333, 0.1667, 0.179], ["Ga", 0.0, 0.5, 0.2206], ["Ga", 0.1667, 0.8333, 0.2206], ["Ga", 0.0, 0.0, 0.2206], ["Ga", 0.1667, 0.3333, 0.2206], ["Ga", 0.3333, 0.6667, 0.2206], ["Ga", 0.3333, 0.1667, 0.2206], ["Ga", 0.5, 0.5, 0.2206], ["Ga", 0.6667, 0.8333, 0.2206], ["Ga", 0.5, 0.0, 0.2206], ["Ga", 0.6667, 0.3333, 0.2206], ["Ga", 0.8333, 0.6667, 0.2206], ["Ga", 0.8333, 0.1667, 0.2206], ["N", 0.1667, 0.6667, 0.2342], ["N", 0.3333, 1.0, 0.2342], ["N", 0.1667, 0.1667, 0.2342], ["N", 0.3333, 0.5, 0.2342], ["N", 0.5, 0.8333, 0.2342], ["N", 0.5, 0.3333, 0.2342], ["N", 0.6667, 0.6667, 0.2342], ["N", 0.8333, 1.0, 0.2342], ["N", 0.6667, 0.1667, 0.2342], ["N", 0.8333, 0.5, 0.2342], ["N", 0.0, 0.8333, 0.2342], ["N", 1.0, 0.3333, 0.2342], ["H", 0.3333, 1.0, 0.2558], ["H", 0.1667, 0.1667, 0.2558], ["H", 0.3333, 0.5, 0.2558], ["H", 0.5, 0.8333, 0.2558], ["H", 0.6667, 0.6667, 0.2558], ["H", 0.6667, 0.1667, 0.2558], ["H", 0.8333, 0.5, 0.2558], ["H", 0.0, 0.8333, 0.2558], ["H", 1.0, 0.3333, 0.2558], ["O", 0.9747, 0.7023, 0.6825], ["Tb", 0.8975, 0.3941, 0.8238], ["O", 0.5136, 0.1736, 0.8986], ["Tb", 0.9501, 0.1655, 0.6578], ["O", 0.2204, 0.9823, 0.7021], ["Tb", 0.8717, 0.4921, 0.6601], ["O", 0.3666, 0.2356, 0.8473], ["O", 0.6358, 0.8255, 0.7569], ["O", 0.8133, 0.1301, 0.9623], ["O", 0.6352, 0.3315, 0.9582], ["O", 0.7263, 0.4451, 0.7005], ["O", 0.4882, 0.2038, 0.7497], ["Tb", 0.433, 0.3646, 0.7489], ["O", 0.998, 0.0856, 0.8876], ["O", 0.6742, 0.343, 0.6375], ["O", 0.754, 0.465, 0.8378], ["Tb", 0.6648, 0.5388, 0.8041], ["Tb", 0.5624, 0.4433, 0.6744], ["O", 0.005, 0.4886, 0.8672], ["O", 0.3535, 0.6557, 0.8976], ["O", 0.497, 0.5006, 0.9611], ["Tb", 0.7434, 0.9932, 0.7222], ["O", 0.9519, 0.169, 0.7334], ["O", 0.3705, 0.619, 0.8372], ["O", 0.7288, 0.7531, 0.8085], ["Tb", 0.0004, 0.2744, 0.8716], ["O", 0.192, 0.5003, 0.7546], ["O", 0.1507, 0.2085, 0.6839], ["La", 0.2264, 0.017, 0.8671], ["O", 0.2241, 0.0257, 0.9162], ["O", 0.8917, 0.8876, 0.7224], ["O", 0.6359, 0.6848, 0.6823], ["O", 0.9793, 0.7547, 0.7649], ["Tb", 0.8641, 0.6524, 0.7239], ["La", 0.0478, 0.2632, 0.7802], ["Tb", 0.2829, 0.452, 0.6612], ["O", 0.1054, 0.3314, 0.8291], ["O", 0.4642, 0.4205, 0.9074], ["Tb", 0.4077, 0.0017, 0.7269], ["O", 0.452, 0.495, 0.7892], ["La", 0.2103, 0.7498, 0.6668], ["Tb", 0.993, 0.1721, 0.9338], ["O", 0.8584, 0.3224, 0.7792], ["O", 0.9877, 0.4703, 0.9608], ["O", 0.0717, 0.7174, 0.9019], ["O", 0.35, 0.6604, 0.6372], ["Tb", 0.6423, 0.1611, 0.6657], ["O", 0.8434, 0.6887, 0.9607], ["Tb", 0.0243, 0.8493, 0.9342], ["Tb", 0.8591, 0.8592, 0.7713], ["Tb", 0.6706, 0.1621, 0.9341], ["O", 0.0542, 0.5593, 0.6344], ["O", 0.1687, 0.8328, 0.9613], ["Tb", 0.5416, 0.6824, 0.8748], ["O", 0.2135, 0.556, 0.6928], ["O", 0.1999, 0.9005, 0.6347], ["O", 0.4711, 0.0284, 0.9604], ["La", 0.3425, 0.8377, 0.9261], ["O", 0.9416, 0.036, 0.7985], ["O", 0.0924, 0.6082, 0.8146], ["O", 0.1928, 0.3064, 0.9607], ["O", 0.1326, 0.3171, 0.6318], ["Tb", 0.5873, 0.0351, 0.8682], ["O", 0.8544, 0.2428, 0.9083], ["O", 0.4113, 0.445, 0.7069], ["O", 0.7454, 0.7013, 0.8942], ["O", 0.4511, 0.4522, 0.6354], ["Tb", 0.72, 0.3233, 0.7423], ["O", 0.4372, 0.8447, 0.6973], ["Tb", 0.0391, 0.3981, 0.7172], ["O", 0.2126, 0.2145, 0.7586], ["O", 0.5785, 0.958, 0.9096], ["Tb", 0.2451, 0.0881, 0.6616], ["La", 0.87, 0.9551, 0.8441], ["O", 0.3398, 0.6727, 0.9594], ["Tb", 0.3232, 0.4988, 0.9326], ["O", 0.8078, 0.6328, 0.6355], ["La", 0.5193, 0.7626, 0.8011], ["Tb", 0.3333, 0.4024, 0.8282], ["Tb", 0.2163, 0.6635, 0.8553], ["Tb", 0.9772, 0.4787, 0.9163], ["O", 0.6394, 0.1201, 0.7175], ["O", 0.6218, 0.87, 0.8476], ["O", 0.7973, 0.1823, 0.8471], ["Tb", 0.1029, 0.0836, 0.7226], ["O", 0.9589, 0.524, 0.7346], ["O", 0.3514, 0.8988, 0.861], ["O", 0.4602, 0.201, 0.6745], ["O", 0.7708, 0.4642, 0.9025], ["Tb", 0.8915, 0.643, 0.8704], ["La", 0.3907, 0.2131, 0.9377], ["Tb", 0.1148, 0.6562, 0.7696], ["O", 0.6804, 0.4991, 0.7585], ["O", 0.7137, 0.8308, 0.63], ["Tb", 0.5567, 0.8154, 0.6585], ["O", 0.7554, 0.9923, 0.6774], ["O", 0.8898, 0.3131, 0.6818], ["Tb", 0.6786, 0.5469, 0.9325], ["O", 0.5087, 0.9793, 0.6374], ["O", 0.3372, 0.812, 0.7567], ["O", 0.8052, 0.1832, 0.631], ["O", 0.0098, 0.0079, 0.638], ["La", 0.3975, 0.6582, 0.7279], ["O", 0.0044, 0.8522, 0.8509], ["Tb", 0.8468, 0.8071, 0.6625], ["O", 0.5457, 0.5241, 0.8472], ["O", 0.0048, 0.0058, 0.9603], ["O", 0.1236, 0.3819, 0.9107], ["Tb", 0.5678, 0.3629, 0.8718]]}, "definitions": "The barrier for holes is the channel's valence edge less the insulator's, and that for electrons is the insulator's conduction edge less the channel's. By our own rule, the glass's valence edge passes over one filled level for every 20 anions, which in oxides usually puts it 0.2 to 0.7 eV under the highest, and with nitrogen can put it further. Its conduction edge passes over up to as many empty levels that are spread over fewer than ten atoms.", "run_times": ["r²SCAN and HSE06 on the channel's crystal in our DFT code (4 atoms): 11 s on 16 vCPUs (Intel Xeon).", "melt, quench and vibrations of the glass with PET-MAD, 6 runs (100 atoms): 1,936 to 3,171 s each on 4 vCPUs (AMD EPYC).", "r²SCAN relaxation of the glass in our DFT code, 6 runs (100 atoms): 165 to 871 s each on 16 vCPUs (AMD EPYC, Intel Xeon).", "levels of the glass in our DFT code, once with HSE06 and twice with dielectric-dependent PBE0, 6 runs (100 atoms): 283 to 722 s each on 16 vCPUs (AMD EPYC, Intel Xeon).", "melt and quench of the insulator on the channel with PET-MAD, 10 runs (277 atoms): 1,294 to 1,531 s each on 16 vCPUs (AMD EPYC).", "r²SCAN relaxation of the stack in our DFT code, 10 runs (367 atoms): 445 to 1,188 s each on 16 vCPUs (AMD EPYC, Intel Xeon)."]}